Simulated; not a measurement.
{"material": "amorphous SiO₂/largely crystalline HfO₂ with an oxide layer of 50% Nb and 50% Tl", "family": "dipole layers between amorphous silica and largely crystalline hafnia", "design": {"dopant": "Nb", "codopant": "Tl", "share": 50}, "added_cations_1e14_per_cm2": {"Nb": 3.63, "Tl": 3.63}, "method": "Learned potentials made this structure. NEP89 quenched the two films, and PET-MAD relaxed them, and then, with every mass set to 25 u, melted the middle of the stack at 5000 K, held it at 3200 K for 4.5 ps, cooled it to 1400 K in 9 ps and then to 100 K, and relaxed it. r²SCAN at 500 eV (PAW, Γ point, dipole correction) then relaxed it for up to 12 steps, towards 0.12 eV/Å. Atoms tagged 0 stayed where the potentials put them, and those tagged 2 moved as one body. The undoped stacks' and crystalline oxides' values were calculated beforehand in the DFT code, with the same PAW files. A threshold shift is the vacuum step of a blank, which is the same stack with a layer of HfO₂, less this stack's.", "check_against_measurements": "This method missed its check: for six elements, differences between mean shifts were 0.32 V off, where 0.25 was allowed and predicting no change gives 0.44. That supports a large change's direction, and not its size. The other quantities are unchecked. No measured shift was compared for Nb. No measured shift was compared for Tl.", "limits": "There is no silicon channel, gate metal or fixed charge, and the layer was put at the interface by hand. The potentials have no explicit long-range electrostatics. PET-MAD's energies favour large dipoles more than r²SCAN's do, so it probably exaggerates differences between layers. The slab's free faces can set its gap. The melt's height is fixed by an assumed volume for each oxide, which the added thickness mostly repeats.", "note": "This is one small glass. Its step scatters from glass to glass by 0.6 to 1.2 V, depending on the layer, so only the mean of many is a prediction. A state's shares are as the DFT code divides it among the atoms, and another division would give other shares.", "zero_of_the_shifts": "The blank only adds HfO₂ to HfO₂, which should shift nothing, yet its vacuum step lies 0.26 ± 0.05 V from that of the stack with no layer, for an unknown cause. So the zero of these shifts is unsure by about that much, and those from the blank were mostly more negative than the measured ones.", "threshold_shift_of_all_cells_V": {"mean": -0.577, "standard_error": 0.077, "cells": 125, "mean_from_the_stack_with_no_layer": -0.313}, "r2SCAN": {"vacuum_step_hafnia_less_silica_eV": -0.541, "slab_gap_eV": 3.299, "highest_filled_state_shares": {"O": 0.66, "Si": 0.02, "Hf": 0.02, "Nb": 0.01, "Tl": 0.3}, "lowest_empty_state_shares": {"O": 0.3, "Si": 0.01, "Hf": 0.02, "Nb": 0.66, "Tl": 0.01}, "threshold_shift_V": -0.847, "largest_force_left_eV_per_angstrom": 0.102, "dopants": {"Nb": {"effective_coordination_number": 4.46, "oxygen_bond_angstrom": 1.908, "share_of_its_oxygens_on_Si": 0.12, "share_of_its_oxygens_on_Hf": 0.62}, "Tl": {"effective_coordination_number": 3.37, "oxygen_bond_angstrom": 2.681, "share_of_its_oxygens_on_Si": 0.53, "share_of_its_oxygens_on_Hf": 0.53}}, "Si_O_Si_bridges": 45, "oxygens_on_one_Si": 6, "O_O_bonds": 0}, "structure_from_the_learned_potentials": {"cell_angstrom": [10.5, 10.5, 29.0], "elements": "O O O Si O O Si Si O O O O O O Si O O Si Si O O O Si O O Si Si Si Si O O O Si Si O O O O O O O O O Si O Si O O O O O O Si Si Si O Si O Si O Si O O Si O Si Si O O O O O O O Hf O O O Hf O O O Hf O O O O Hf Hf Hf O Hf Hf Hf O Hf Hf O Hf O Hf Hf O O O Hf Hf O O O O O Hf O O O Hf O O O Hf Hf O Hf O Hf Hf O O O O O O O O O Hf O O O O O O O O Nb Tl Tl Tl O O O O O O Nb Nb O Tl Nb O O O O", "tags": "00101011101100111000011000001111010101111000110011001100011111110000110021212221121112122211212111211121221221111212221222212111111222112222121211111111111111111111", "positions_angstrom": [[1.993, 1.491, 8.645], [4.124, 2.274, 7.248], [4.847, 8.535, 12.049], [9.264, 4.665, 5.724], [8.873, 8.679, 9.652], [5.684, 2.677, 5.217], [4.769, 10.133, 9.303], [4.488, 1.383, 11.737], [8.462, 0.363, 10.433], [8.797, 4.752, 7.278], [7.47, 8.756, 11.957], [0.275, 5.741, 9.404], [2.145, 7.383, 7.708], [10.11, 0.345, 8.4], [6.681, 5.355, 10.422], [9.43, 4.81, 20.292], [3.482, 3.657, 9.431], [0.971, 0.713, 7.638], [4.201, 2.12, 5.642], [4.209, 0.537, 5.28], [8.827, 8.846, 5.734], [3.737, 2.797, 11.847], [8.762, 10.163, 8.937], [0.707, 1.694, 6.355], [6.186, 9.282, 5.713], [2.077, 8.446, 6.476], [9.853, 7.606, 6.043], [4.667, 9.713, 6.101], [10.282, 10.194, 15.679], [6.484, 4.971, 13.831], [0.399, 6.696, 11.944], [6.686, 4.689, 8.926], [0.854, 7.152, 8.673], [9.717, 4.78, 10.281], [7.365, 2.613, 7.348], [8.272, 5.389, 10.882], [4.688, 10.034, 7.69], [3.492, 9.372, 9.985], [2.686, 5.162, 11.492], [1.036, 8.21, 9.871], [3.368, 0.278, 12.176], [10.065, 7.369, 7.67], [2.804, 2.816, 5.069], [7.881, 3.848, 8.265], [4.888, 1.061, 10.158], [8.712, 9.383, 11.132], [1.689, 9.894, 7.08], [1.978, 3.761, 7.346], [0.155, 4.262, 11.546], [6.236, 6.89, 10.457], [3.549, 8.567, 5.8], [7.71, 10.076, 7.737], [3.46, 9.262, 11.62], [3.828, 4.134, 10.944], [2.926, 2.761, 8.215], [8.186, 3.61, 5.051], [1.425, 3.113, 5.961], [6.074, 9.326, 9.813], [0.79, 8.154, 11.462], [2.166, 8.536, 12.203], [6.139, 8.338, 11.094], [5.578, 1.275, 12.959], [10.074, 1.031, 16.601], [1.232, 5.318, 12.263], [9.304, 6.249, 5.307], [7.235, 2.443, 5.725], [7.643, 9.903, 6.126], [7.726, 0.898, 5.435], [9.054, 3.535, 9.406], [5.376, 4.627, 11.092], [0.268, 4.088, 5.39], [0.856, 7.983, 5.492], [8.272, 4.805, 23.897], [1.619, 8.338, 19.884], [1.728, 3.052, 23.521], [4.061, 9.99, 18.022], [8.27, 1.305, 23.892], [0.257, 10.053, 22.135], [9.643, 8.302, 22.422], [1.547, 1.248, 19.994], [9.116, 1.395, 20.223], [0.255, 3.054, 22.134], [5.305, 4.697, 18.521], [9.503, 9.981, 18.591], [7.038, 8.118, 19.454], [2.98, 10.06, 21.938], [9.49, 8.209, 20.327], [1.729, 10.053, 23.523], [1.729, 6.551, 23.516], [6.98, 6.552, 23.524], [3.261, 4.725, 16.412], [2.717, 2.994, 19.84], [4.395, 8.305, 22.419], [2.86, 9.972, 19.772], [3.023, 8.305, 23.889], [8.022, 9.838, 19.872], [8.213, 6.596, 19.866], [9.452, 6.537, 18.258], [6.976, 3.052, 23.521], [6.62, 0.255, 18.95], [8.116, 3.235, 19.797], [2.125, 6.122, 15.599], [0.58, 1.304, 23.949], [9.453, 3.163, 18.301], [3.023, 4.802, 23.887], [9.643, 1.303, 22.422], [0.014, 1.274, 18.571], [5.832, 8.306, 23.949], [5.505, 3.052, 22.131], [9.322, 10.216, 14.411], [1.548, 10.069, 17.978], [0.703, 4.772, 16.395], [5.19, 1.322, 18.202], [2.982, 6.554, 21.933], [10.242, 8.713, 16.415], [5.508, 6.554, 22.135], [4.39, 1.302, 22.421], [0.582, 4.806, 23.947], [1.526, 6.639, 18.027], [8.231, 10.053, 21.938], [6.978, 10.053, 23.521], [9.641, 4.803, 22.422], [8.273, 8.303, 23.895], [0.27, 4.916, 18.334], [0.582, 8.3, 23.948], [2.914, 6.641, 19.741], [0.195, 8.274, 18.403], [4.353, 6.47, 18.397], [4.141, 4.72, 20.318], [3.5, 1.391, 16.435], [6.157, 1.316, 16.189], [8.23, 6.553, 21.939], [0.257, 6.552, 22.127], [5.831, 4.803, 23.946], [6.931, 5.07, 19.668], [1.457, 2.665, 14.886], [4.394, 4.803, 22.417], [5.829, 1.302, 23.948], [2.976, 3.048, 21.934], [3.022, 1.304, 23.897], [6.492, 2.844, 18.704], [8.227, 3.056, 21.937], [4.06, 8.352, 20.348], [5.509, 10.054, 22.128], [10.114, 9.185, 11.91], [2.825, 9.815, 16.344], [0.426, 1.322, 12.91], [8.42, 7.899, 14.633], [5.81, 8.132, 17.276], [4.25, 10.028, 14.983], [3.95, 6.254, 14.566], [6.022, 5.016, 16.647], [2.658, 8.034, 16.11], [1.416, 5.404, 13.844], [4.009, 3.1, 18.263], [2.405, 3.027, 16.309], [5.157, 4.896, 14.958], [1.398, 10.35, 15.229], [9.039, 3.115, 15.502], [4.971, 1.269, 14.839], [1.452, 2.805, 18.004], [4.318, 3.079, 14.748], [1.672, 4.772, 19.786], [4.159, 1.27, 20.139]]}, "structure_after_r2SCAN": {"cell_angstrom": [10.5, 10.5, 29.0], "elements": "O O O Si O O Si Si O O O O O O Si O O Si Si O O O Si O O Si Si Si Si O O O Si Si O O O O O O O O O Si O Si O O O O O O Si Si Si O Si O Si O Si O O Si O Si Si O O O O O O O Hf O O O Hf O O O Hf O O O O Hf Hf Hf O Hf Hf Hf O Hf Hf O Hf O Hf Hf O O O Hf Hf O O O O O Hf O O O Hf O O O Hf Hf O Hf O Hf Hf O O O O O O O O O Hf O O O O O O O O Nb Tl Tl Tl O O O O O O Nb Nb O Tl Nb O O O O", "tags": "00101011101100111000011000001111010101111000110011001100011111110000110021212221121112122211212111211121221221111212221222212111111222112222121211111111111111111111", "positions_angstrom": [[1.993, 1.491, 8.645], [4.124, 2.274, 7.248], [4.847, 8.459, 12.008], [9.264, 4.665, 5.724], [8.873, 8.652, 9.619], [5.684, 2.677, 5.217], [4.771, 10.103, 9.296], [4.574, 1.31, 11.714], [8.472, 0.322, 10.438], [8.797, 4.752, 7.278], [7.481, 8.708, 11.934], [0.28, 5.728, 9.388], [2.145, 7.383, 7.708], [10.11, 0.345, 8.4], [6.712, 5.325, 10.431], [9.702, 4.194, 20.092], [3.503, 3.609, 9.449], [0.971, 0.713, 7.638], [4.201, 2.12, 5.642], [4.209, 0.537, 5.28], [8.827, 8.846, 5.734], [3.867, 2.742, 11.877], [8.767, 10.148, 8.936], [0.707, 1.694, 6.355], [6.186, 9.282, 5.713], [2.077, 8.446, 6.476], [9.853, 7.606, 6.043], [4.667, 9.713, 6.101], [10.514, 9.621, 15.509], [6.659, 4.526, 13.647], [0.467, 6.621, 11.974], [6.693, 4.678, 8.929], [0.854, 7.152, 8.673], [9.738, 4.742, 10.256], [7.365, 2.613, 7.348], [8.306, 5.354, 10.876], [4.688, 10.034, 7.69], [3.49, 9.354, 9.976], [2.712, 5.079, 11.493], [1.059, 8.17, 9.886], [3.414, 0.242, 12.174], [10.065, 7.369, 7.67], [2.804, 2.816, 5.069], [7.881, 3.848, 8.265], [4.899, 1.034, 10.114], [8.723, 9.331, 11.114], [1.689, 9.894, 7.08], [1.978, 3.761, 7.346], [0.186, 4.19, 11.488], [6.278, 6.857, 10.434], [3.549, 8.567, 5.8], [7.71, 10.076, 7.737], [3.477, 9.223, 11.61], [3.875, 4.074, 10.961], [2.926, 2.761, 8.215], [8.186, 3.61, 5.051], [1.425, 3.113, 5.961], [6.069, 9.281, 9.792], [0.818, 8.085, 11.476], [2.185, 8.506, 12.199], [6.153, 8.297, 11.073], [5.735, 1.022, 12.814], [10.361, 0.462, 16.436], [1.256, 5.206, 12.254], [9.304, 6.249, 5.307], [7.235, 2.443, 5.725], [7.643, 9.903, 6.126], [7.726, 0.898, 5.435], [9.064, 3.508, 9.379], [5.402, 4.608, 11.083], [0.268, 4.088, 5.39], [0.856, 7.983, 5.492], [8.524, 4.191, 23.702], [1.884, 7.729, 19.638], [1.98, 2.438, 23.326], [4.316, 9.429, 17.84], [8.522, 0.691, 23.698], [0.508, 9.439, 21.941], [9.895, 7.688, 22.228], [1.814, 0.63, 19.857], [9.39, 0.786, 20.033], [0.506, 2.44, 21.939], [5.577, 4.105, 18.339], [9.754, 9.373, 18.391], [7.323, 7.51, 19.216], [3.231, 9.446, 21.743], [9.758, 7.592, 20.13], [1.98, 9.439, 23.329], [1.981, 5.937, 23.322], [7.231, 5.938, 23.33], [3.54, 4.24, 16.329], [2.998, 2.379, 19.645], [4.646, 7.691, 22.225], [3.124, 9.375, 19.583], [3.275, 7.691, 23.695], [8.281, 9.224, 19.68], [8.473, 5.988, 19.669], [9.726, 5.914, 18.065], [7.227, 2.438, 23.327], [6.879, -0.314, 18.82], [8.379, 2.619, 19.606], [2.36, 5.641, 15.569], [0.832, 0.69, 23.755], [9.716, 2.559, 18.107], [3.275, 4.188, 23.693], [9.894, 0.689, 22.227], [0.306, 0.656, 18.407], [6.083, 7.692, 23.755], [5.756, 2.438, 21.937], [9.461, 9.676, 14.328], [1.794, 9.522, 17.801], [1.038, 4.058, 16.261], [5.464, 0.73, 18.022], [3.233, 5.94, 21.739], [10.516, 8.122, 16.221], [5.759, 5.94, 21.94], [4.642, 0.688, 22.227], [0.834, 4.192, 23.752], [1.78, 6.027, 17.768], [8.482, 9.439, 21.744], [7.23, 9.439, 23.327], [9.892, 4.189, 22.228], [8.525, 7.689, 23.7], [0.528, 4.283, 18.188], [0.834, 7.686, 23.753], [3.186, 6.048, 19.545], [0.431, 7.667, 18.2], [4.635, 5.891, 18.234], [4.41, 4.101, 20.117], [3.735, 0.828, 16.242], [6.416, 0.73, 16.029], [8.481, 5.939, 21.744], [0.509, 5.938, 21.933], [6.082, 4.189, 23.752], [7.201, 4.458, 19.491], [1.848, 2.155, 14.646], [4.646, 4.189, 22.223], [6.08, 0.688, 23.753], [3.228, 2.434, 21.74], [3.273, 0.69, 23.703], [6.766, 2.259, 18.493], [8.478, 2.442, 21.743], [4.313, 7.752, 20.156], [5.761, 9.44, 21.934], [10.127, 9.102, 11.859], [3.058, 9.323, 16.157], [0.608, 1.161, 12.792], [8.624, 7.378, 14.386], [6.057, 7.536, 17.039], [4.48, 9.517, 14.763], [4.101, 5.72, 14.413], [6.306, 4.519, 16.484], [2.994, 7.523, 16.031], [1.402, 5.163, 13.833], [4.279, 2.507, 18.047], [2.668, 2.556, 16.144], [5.38, 4.418, 14.822], [1.616, 9.771, 15.028], [9.185, 2.493, 15.458], [5.188, 0.757, 14.713], [1.746, 2.174, 17.868], [4.561, 2.596, 14.729], [1.949, 4.183, 19.593], [4.422, 0.688, 19.948]]}, "run_times": ["melt and quench of 2 cells with the learned potential PET-MAD, 64 runs (164 atoms): 2,164 to 11,485 s each on 4 vCPUs (AMD EPYC, Intel Xeon).", "r²SCAN relaxation, 126 runs (164 atoms): 118 to 1,470 s each on 16 vCPUs (AMD EPYC, Intel Xeon).", "HSE06 single point, 4 runs (164 atoms): 446 to 1,003 s each on 16 vCPUs (AMD EPYC, Intel Xeon)."]}